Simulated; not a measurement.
{"formula": "KH2At", "space_group": "P2_1/m", "property": "spin–orbit splittings at the band edges", "method": {"name": "r²SCAN with spin–orbit coupling", "program": "dft", "known_error": "In our tests on 11 semiconductors with no atom heavier than tellurium, r²SCAN's split-off energies were typically 5% under the measured ones (in Carrier and Wei, arXiv:cond-mat/0403409), while its gaps are usually too narrow, and its spin splittings have had only one test against measurement (Sakano et al., arXiv:1205.3005)."}, "notes": ["The bands, and so the gap, were made self-consistent with spin–orbit coupling, with no atom moved.", "The crystal has an inversion, which with time reversal keeps every level twofold, so no band's spins are split.", "Coordinates of k are in the reciprocal axes of the conventional cell.", "The remaining notes are on the crystal's structure and ground state.", "Nearly all the compounds of At from which the hull is built are copies of like elements' compounds, so a missing competing phase is likelier than usual.", "Spin–orbit coupling, left out unless a result names it, is strong in At. In our r²SCAN tests it raised four astatides' formation energies by 0.2 eV per At atom, lowered KAtF₄'s by as much, and narrowed the astatides' gaps by up to 0.9 eV.", "The gap in r²SCAN+rVV10 is typically 20 to 30% too narrow, by our tests.", "With spin–orbit coupling a gap in r²SCAN+rVV10 is usually too narrow, so it needn't be nearer the real one than the gap without."], "values": {"r²SCAN_gap_without_the_coupling_eV": 4.24, "r²SCAN_gap_with_the_coupling_eV": 3.46, "valence_top_at": "Γ", "conduction_bottom_at": "zone-boundary point k = (0, 0, 0.5)", "valence_spin_splitting_meV": 0, "valence_spin_splitting_coefficient_α_eV_Å": 0, "conduction_spin_splitting_meV": 0, "conduction_spin_splitting_coefficient_α_eV_Å": 0}, "structure": {"cell": {"a": 4.978, "b": 5.108, "c": 9.49, "beta": 98.06}, "sites": [["K", "2e", 0.2991, 0.25, 0.1826], ["H", "4f", 0.3554, 0.677, 0.5377], ["At", "2e", 0.1961, 0.25, 0.8022]], "relaxed_in": "r²SCAN+rVV10", "starting_structure": "a guess, made by putting other elements into another crystal's structure, with its cell estimated from like compounds, by learned potentials and a fit to DFT's volumes"}, "ground_state": {"method": "r²SCAN+rVV10", "program": "dft", "energy_above_hull_meV_per_atom": 39, "magnetic_order": "none"}, "notes_on_the_results": {"notes": ["Without the coupling, neither edge is a threefold level that lies clear of the other bands, so no split-off energy is given."]}, "run_times": {"this_property": ["r²SCAN single point, 2 runs (8 atoms): 7 s (40 k-points) and 16 s (168 k-points) on 4 vCPUs (Intel Xeon).", "r²SCAN single point with band energies, 2 runs (8 atoms, 40 k-points): 9 s (bands at 11 k-points) and 22 s (bands at 95 k-points) on 4 vCPUs (Intel Xeon).", "r²SCAN+SOC single point with band energies (8 atoms, 40 k-points, with a search for the band edges over many further k-points): 39 s on 16 vCPUs (AMD EPYC).", "Together these used 14 vCPU-minutes."]}}